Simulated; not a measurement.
{"formula": "Hf5In2Al", "space_group": "I4/mmm", "property": "Bader charges", "method": {"name": "r²SCAN, with Bader's analysis of the density", "program": "our DFT code", "known_error": "In our tests on over 100 crystals, our DFT code's and VASP's mean charges of an element differed by 0.01 e in the median, and by about 0.3 e at most, in perchlorates, where our DFT code's match a calculation with all the electrons."}, "notes": ["Sites are numbered by element in the order of the structure's list, and are given only where an element's atoms differ by 0.05 e or more.", "A Bader charge is not an oxidation state: in a salt it's usually smaller, and in an alloy it also counts how the atoms share the space.", "Our own script averages the atoms' charges, and gives any maximum of the density on a bond between two like atoms of a non-metal or metalloid to those atoms.", "Electrons between the atoms, as in an electride, count as an atom's unless the density has a maximum there.", "The values leave out spin–orbit coupling."], "values": {"mean_charges_e": {"Hf": 0.46, "In": -0.78, "Al": -0.76}, "charges_of_unlike_sites_e": {"Hf1": 0.4, "Hf2": 0.48}, "mean_basin_volumes_Å3": {"Hf": 19.5, "In": 24.6, "Al": 20.4}}, "structure": {"cell": {"a": 4.307, "c": 17.991}, "sites": [["Hf", "2a", 0, 0, 0], ["Hf", "8g", 0, 0.5, 0.12], ["In", "4e", 0, 0, 0.2502], ["Al", "2b", 0, 0, 0.5]], "relaxed_in": "r²SCAN", "starting_structure": "a calculated one from the Alexandria database"}, "ground_state": {"method": "r²SCAN", "program": "our DFT code", "energy_above_hull_meV_per_atom": 21, "magnetic_order": "none"}, "run_times": {"this_property": ["Our DFT code, r²SCAN single point with Bader charges (8 atoms, 512 k-points): 35 s on 4 vCPUs (AMD EPYC)."]}}